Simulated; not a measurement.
{"formula": "ScHfN", "space_group": "P3m1", "property": "magnetic ground state among collinear orders", "method": {"name": "r²SCAN", "program": "dft", "known_error": "On metals with no moment on V to Ni or in an f shell in our tests, it told rightly whether a magnet has a net moment or is an antiferromagnet in 4 of 7, gave moments to 7 of 18 that have no magnetic order, and made weak magnets' moments several times too large. Its competing phases and elements may have used one too. Put on one zero, their energies agreed within 0.13 meV per atom in nine of ten, but about one magnetic run in fifty ended in another state."}, "notes": ["The moments are spins alone, and a site's is that within a sphere whose radius is about 0.4 of its atom's shortest bond.", "The values with spin–orbit coupling rest on a further run, with no atom moved and the spins started along c. All the others leave it out.", "The polarisation is averaged over about 0.1 eV.", "r²SCAN can give a metal moments that are too large, or that the real one lacks, and can choose the wrong order."], "caution": "Some of these results are doubtful; see the notes after them.", "values": {"magnetic_order": "ferromagnetic", "kind_of_order_is_decided_in_this_method": false, "net_moment_μB_per_formula_unit": 0.33, "magnetisation_T": 0.082, "site_moments_μB": {"Sc": 0.11}, "spin_polarisation_at_fermi_level_percent": 55, "with_spin_orbit": {"net_spin_moment_μB_per_formula_unit": 0.34}, "without_it_on_the_same_k_points": {"net_spin_moment_μB_per_formula_unit": 0.34}, "list_of_orders": [{"order": "parallel spins", "energy_meV_per_magnetic_atom": 0}, {"order": "no moments", "energy_meV_per_magnetic_atom": 32}]}, "structure": {"cell": {"a": 3.215, "c": 5.27}, "sites": [["Sc", "1a", 0, 0, 0], ["Hf", "1b", "1/3", "2/3", 0.471], ["N", "1c", "2/3", "1/3", 0.235]], "relaxed_in": "r²SCAN", "starting_structure": "a calculated one from the Alexandria database"}, "ground_state": {"method": "r²SCAN", "program": "dft", "energy_above_hull_meV_per_atom": 109}, "notes_on_the_results": {"notes": ["By their coarse meshes of k-points, the list's energies can be several meV off.", "The magnetic order is undecided, since a rougher run with opposed spins, which are slight within the atomic spheres, ended near or below parallel spins and wasn't followed up. The values are for the lowest of the other states.", "No state is clearly lower than this one, of those found from five collinear starts. The list's distances and energies, per Sc, are from rougher runs with fewer k-points, on the structure relaxed from parallel spins. With the two compared states relaxed and with the full k-points, the best other state lies 31 meV per Sc higher. One rougher run, whose opposed spins are slight within the atomic spheres, ended 1.4 meV per Sc above parallel spins, and isn't counted among the other states. So their lead may be smaller."]}}